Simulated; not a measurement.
{"material": "amorphous Al₁O₁.₀₉N₀.₂₇ on monolayer WSe₂", "family": "amorphous insulators on monolayer channels", "design": {"channel": "WSe2", "host": "Al", "guest": null, "share": 0.3, "nitrogen": 0.2}, "what": "one periodic stack of amorphous Al₁O₁.₀₉N₀.₂₇ and monolayer WSe₂, with two interfaces", "formula": "Al64W12H8N18O73Se24", "method": "A stack is periodic, with one perfect trigonal prismatic sheet of 12 formula units between the two faces of a film of the insulator. The film was melted and quenched alone by the learned potential PET-MAD, with every mass set to 25 u, and four hydrogens on each face, which extra anions balance (two H₂O in an oxide). Restraints kept it within 21 Å, the anions apart, and each hydrogen on an anion near its face. That potential, with D3's dispersion, laid the sheet on the film and set the stack's height. Then r²SCAN+rVV10 relaxed its atoms for up to about eight steps at Γ, and r²SCAN at one other k-point lined up the sheet and the film's middle by the potentials at their atoms. The insulator's edges are medians over 6 cells of the glass alone, which PET-MAD quenched and r²SCAN relaxed. They are from PBE0 with 1/ε∞ of exact exchange, in one snapshot of PET-MAD's zero-point and 300 K vibrations. The sheet is cut from the 2H crystal, as r²SCAN+rVV10 relaxes that. Its edges are the free sheet's in HSE06, each moved as spin–orbit coupling moves r²SCAN's. The code is our DFT code, but for the crystal, the spin–orbit shifts and the glass's ε∞, which are VASP's.", "check_against_measurements": {"summary": "This method failed its check, against 20 barriers for holes by photoemission on MoS₂ and WS₂ of one or more layers. A change of insulator was 1.31 eV off (root mean square), where 0.5 was allowed and predicting no change gives 1.28. The values were 1.0 eV off, and the worst, one each of TiO₂ and ZnO, 2.5 eV. Three changes of channel on silica were 0.95 eV off, against 0.57. Six conduction edges by internal photoemission were from 0.4 eV too low to 1.4 eV too high. These figures are from before hydrogen was tethered to the anions in the melt. The channel's gap, which the barrier for electrons subtracts, is unchecked, as are the density, the permittivity and the bonds.", "properties": {}}, "caveats": ["The barriers rest on the dipoles of the film's faces, which the potential and the assumed amount of hydrogen set, and the standard errors leave that out. The potential feels no long-range field, and nothing keeps a film unpolarised. So a stack's barriers are for the film's middle, between faces whose own can differ by 2 eV. An insulator that is grown on a sheet may meet it quite differently, and its screening of the sheet's gap isn't included.", "A stack has a gap if r²SCAN gives it over 0.3 eV at its one k-point. The others are averaged in, and the mean is unsound if they are the majority.", "By our own rule, a cell is partly crystallised if its cations' strongest Bragg peak is over half a perfect crystal's. Glassy ones have 0.15 to 0.4 of it, and some lie between.", "The hybrid's gaps of these glasses can miss those of real films by about 2 eV either way. Silica's is 9.9 eV against a measured 8.9 (Afanas'ev and Stesmans, 2000).", "The quick quench leaves defects in some films, such as molecules of water, or silicon with under four anions."], "this_stack": {"electron_barrier_ev": 0.923, "hole_barrier_ev": 3.232, "r2scan_gap_at_one_k_point_ev": 1.607}, "mean_of_all_stacks": {"electron_barrier_ev": 1.09, "hole_barrier_ev": 3.073, "percent_with_a_gap": 100.0}, "partly_crystallised": false, "strongest_bragg_peak_of_the_cations": 0.219, "closest_pair_across_without_hydrogen": {"atoms": "Se–O", "angstrom": 2.93}, "hydrogens_on_no_anion": 0, "oxygens_with_two_or_more_hydrogens": 0, "quench_ps": 14.1, "structure_from_learned_potential": {"lattice_angstrom": [[11.424, 0.0, 0.0], [-5.712, 9.894, 0.0], [0.0, 0.0, 25.437]], "sites_fractional": [["W", 0.1742, 0.6902, 0.0607], ["Se", 0.8393, 0.3555, 0.9963], ["Se", 0.8386, 0.3574, 0.1277], ["W", 0.3391, 0.0242, 0.0618], ["Se", 0.0053, 0.6898, 0.996], ["Se", 0.0051, 0.6893, 0.1238], ["W", 0.1739, 0.1909, 0.0627], ["Se", 0.8384, 0.857, 0.9965], ["Se", 0.8394, 0.8565, 0.1273], ["W", 0.3396, 0.5237, 0.0617], ["Se", 0.0076, 0.192, 0.9985], ["Se", 0.006, 0.1905, 0.1279], ["W", 0.506, 0.8576, 0.0614], ["Se", 0.1723, 0.5222, 0.9962], ["Se", 0.1738, 0.5255, 0.1274], ["W", 0.5064, 0.358, 0.0621], ["Se", 0.1731, 0.025, 0.9962], ["Se", 0.1719, 0.0225, 0.1274], ["W", 0.6725, 0.6895, 0.0618], ["Se", 0.3395, 0.3564, 0.9966], ["Se", 0.34, 0.3586, 0.1278], ["W", 0.8393, 0.0234, 0.0624], ["Se", 0.5063, 0.6904, 0.9962], ["Se", 0.5061, 0.6916, 0.1266], ["W", 0.6727, 0.1908, 0.0623], ["Se", 0.3399, 0.8583, 0.9959], ["Se", 0.3388, 0.8567, 0.1267], ["W", 0.8364, 0.5209, 0.0611], ["Se", 0.5067, 0.1911, 0.997], ["Se", 0.5053, 0.191, 0.1273], ["W", 0.0056, 0.8584, 0.061], ["Se", 0.6718, 0.5231, 0.9957], ["Se", 0.6729, 0.524, 0.1276], ["W", 0.006, 0.3581, 0.0627], ["Se", 0.6741, 0.0247, 0.9965], ["Se", 0.6721, 0.0232, 0.1273], ["Al", 0.6043, 0.2288, 0.6057], ["O", 0.3419, 0.0834, 0.3998], ["O", 0.5115, 0.2903, 0.5671], ["O", 0.5787, 0.5961, 0.4789], ["O", 0.0341, 0.1713, 0.2918], ["Al", 0.9774, 0.2949, 0.3014], ["Al", 0.9097, 0.3237, 0.6207], ["O", 0.4418, 0.9067, 0.3479], ["Al", 0.6445, 0.7782, 0.4867], ["O", 0.9491, 0.1939, 0.6409], ["O", 0.5331, 0.0618, 0.5799], ["Al", 0.0483, 0.8351, 0.8015], ["Al", 0.0322, 0.3324, 0.7918], ["Al", 0.3895, 0.5096, 0.6472], ["Al", 0.1076, 0.5766, 0.5791], ["O", 0.6079, 0.5181, 0.312], ["Al", 0.5988, 0.9538, 0.578], ["O", 0.854, 0.285, 0.7871], ["N", 0.0567, 0.8295, 0.7217], ["Al", 0.172, 0.3417, 0.5671], ["Al", 0.4524, 0.0145, 0.4102], ["N", 0.3247, 0.6233, 0.6192], ["O", 0.1876, 0.7666, 0.6021], ["O", 0.0699, 0.7106, 0.3287], ["Al", 0.7389, 0.0042, 0.4104], ["Al", 0.219, 0.8322, 0.7311], ["Al", 0.628, 0.475, 0.5797], ["Al", 0.0515, 0.5059, 0.7144], ["Al", 0.7667, 0.7075, 0.817], ["Al", 0.444, 0.4409, 0.2785], ["O", 0.424, 0.1767, 0.6649], ["Al", 0.6971, 0.5414, 0.4507], ["O", 0.8698, 0.0103, 0.3773], ["O", 0.5086, 0.708, 0.3336], ["Al", 0.2433, 0.4573, 0.3748], ["O", 0.2305, 0.6491, 0.5169], ["N", 0.6492, 0.0998, 0.3945], ["O", 0.9654, 0.5685, 0.5445], ["O", 0.0657, 0.9645, 0.3236], ["O", 0.505, 0.6012, 0.247], ["N", 0.0747, 0.2062, 0.8084], ["N", 0.8533, 0.8839, 0.797], ["O", 0.6132, 0.9321, 0.6457], ["O", 0.0836, 0.3698, 0.7207], ["O", 0.7875, 0.4143, 0.8637], ["Al", 0.9201, 0.9904, 0.3163], ["Al", 0.9677, 0.8674, 0.4697], ["Al", 0.5445, 0.9372, 0.7078], ["N", 0.7427, 0.6004, 0.699], ["N", 0.2232, 0.8328, 0.8032], ["N", 0.3575, 0.2619, 0.2656], ["Al", 0.3689, 0.6488, 0.5501], ["Al", 0.4788, 0.1823, 0.7303], ["Al", 0.2231, 0.6707, 0.8094], ["Al", 0.7438, 0.4284, 0.6906], ["O", 0.5745, 0.0947, 0.738], ["O", 0.7922, 0.0959, 0.4739], ["O", 0.5125, 0.0765, 0.2467], ["Al", 0.192, 0.1339, 0.5042], ["Al", 0.4111, 0.9092, 0.2803], ["O", 0.3682, 0.6691, 0.8066], ["O", 0.6053, 0.8348, 0.4272], ["O", 0.8489, 0.69, 0.4725], ["O", 0.5801, 0.2596, 0.3201], ["Al", 0.4249, 0.6865, 0.2713], ["O", 0.0727, 0.1723, 0.5355], ["O", 0.0781, 0.7526, 0.2381], ["O", 0.7891, 0.8377, 0.2896], ["Al", 0.8333, 0.4114, 0.5248], ["O", 0.6005, 0.3562, 0.7366], ["Al", 0.1556, 0.0226, 0.3911], ["O", 0.5504, 0.5606, 0.6158], ["O", 0.2892, 0.7187, 0.272], ["Al", 0.7567, 0.1898, 0.7358], ["Al", 0.4862, 0.6549, 0.7721], ["O", 0.1894, 0.6695, 0.7103], ["O", 0.2883, 0.4267, 0.3107], ["O", 0.3655, 0.8475, 0.4392], ["N", 0.0708, 0.5128, 0.8018], ["O", 0.8039, 0.1837, 0.2949], ["Al", 0.8042, 0.02, 0.6468], ["O", 0.7135, 0.4674, 0.5142], ["O", 0.5688, 0.3894, 0.4113], ["N", 0.1376, 0.1277, 0.7064], ["O", 0.8121, 0.3837, 0.36], ["Al", 0.1787, 0.1425, 0.7783], ["O", 0.843, 0.3496, 0.4623], ["O", 0.2925, 0.621, 0.3999], ["O", 0.3518, 0.4282, 0.4138], ["N", 0.8994, 0.6611, 0.8084], ["O", 0.2715, 0.0462, 0.535], ["Al", 0.407, 0.4485, 0.4788], ["Al", 0.8871, 0.062, 0.5205], ["O", 0.0302, 0.8399, 0.5335], ["Al", 0.901, 0.6672, 0.7338], ["N", 0.3582, 0.2682, 0.4827], ["O", 0.6892, 0.4058, 0.6265], ["Al", 0.6422, 0.6893, 0.3014], ["Al", 0.1087, 0.6286, 0.2752], ["O", 0.0554, 0.3754, 0.3699], ["Al", 0.9461, 0.4216, 0.4044], ["N", 0.8373, 0.8817, 0.6697], ["Al", 0.7676, 0.8987, 0.7404], ["Al", 0.6732, 0.4307, 0.3529], ["O", 0.534, 0.1338, 0.4751], ["N", 0.033, 0.4514, 0.2639], ["O", 0.782, 0.0552, 0.7186], ["Al", 0.9765, 0.682, 0.3887], ["O", 0.8962, 0.5055, 0.731], ["N", 0.1248, 0.0022, 0.8304], ["Al", 0.2104, 0.2372, 0.3035], ["N", 0.5961, 0.5989, 0.7999], ["Al", 0.4513, 0.7787, 0.3867], ["O", 0.5823, 0.8194, 0.7404], ["Al", 0.0286, 0.9483, 0.6823], ["Al", 0.4373, 0.1768, 0.5161], ["O", 0.0558, 0.845, 0.4132], ["O", 0.3729, 0.8892, 0.691], ["Al", 0.1011, 0.2563, 0.6798], ["Al", 0.4325, 0.161, 0.2793], ["N", 0.2498, 0.3256, 0.63], ["O", 0.0847, 0.0421, 0.4536], ["O", 0.1468, 0.997, 0.6264], ["O", 0.3452, 0.1382, 0.7751], ["O", 0.7795, 0.6571, 0.5847], ["Al", 0.7042, 0.2115, 0.3375], ["Al", 0.893, 0.672, 0.5375], ["N", 0.4281, 0.0714, 0.8762], ["Al", 0.3807, 0.2706, 0.4098], ["O", 0.7785, 0.2825, 0.5711], ["Al", 0.701, 0.1814, 0.4585], ["Al", 0.124, 0.8672, 0.293], ["Al", 0.2676, 0.168, 0.6519], ["Al", 0.9758, 0.0351, 0.8384], ["O", 0.8896, 0.017, 0.8966], ["Al", 0.2856, 0.7396, 0.6513], ["O", 0.3218, 0.4771, 0.5299], ["Al", 0.171, 0.9047, 0.5763], ["O", 0.0475, 0.5948, 0.4248], ["O", 0.0532, 0.3957, 0.5661], ["O", 0.4456, 0.5303, 0.7146], ["O", 0.7965, 0.5875, 0.3863], ["O", 0.298, 0.9789, 0.2859], ["Al", 0.2936, 0.0126, 0.8297], ["Al", 0.7311, 0.6972, 0.6449], ["Al", 0.8986, 0.4871, 0.8114], ["O", 0.7795, 0.02, 0.5749], ["O", 0.8271, 0.8938, 0.4937], ["O", 0.5234, 0.8568, 0.2469], ["O", 0.7727, 0.2782, 0.6757], ["Al", 0.5867, 0.5084, 0.7407], ["O", 0.2256, 0.198, 0.3694], ["O", 0.5371, 0.7948, 0.5368], ["O", 0.0137, 0.4959, 0.6433], ["Al", 0.224, 0.6849, 0.4494], ["H", 0.0845, 0.7671, 0.2003], ["H", 0.9824, 0.4252, 0.2289], ["H", 0.6066, 0.1157, 0.2373], ["H", 0.6206, 0.9069, 0.2508], ["H", 0.4645, 0.0137, 0.8907], ["H", 0.9195, 0.099, 0.916], ["H", 0.5001, 0.1698, 0.8782], ["H", 0.7607, 0.3208, 0.8684]]}, "structure_after_r2scan": {"lattice_angstrom": [[11.424, 0.0, 0.0], [-5.712, 9.894, 0.0], [0.0, 0.0, 25.437]], "sites_fractional": [["W", 0.113, 0.7182, 0.0595], ["Se", 0.779, 0.3839, 0.994], ["Se", 0.7782, 0.384, 0.1262], ["W", 0.279, 0.051, 0.0599], ["Se", 0.9448, 0.7176, 0.9939], ["Se", 0.9441, 0.7179, 0.1242], ["W", 0.1132, 0.2176, 0.0605], ["Se", 0.7769, 0.8822, 0.9942], ["Se", 0.7791, 0.8842, 0.1263], ["W", 0.278, 0.5499, 0.0601], ["Se", 0.9462, 0.2191, 0.9956], ["Se", 0.9454, 0.2173, 0.1259], ["W", 0.4454, 0.8839, 0.0597], ["Se", 0.1118, 0.5506, 0.9941], ["Se", 0.1125, 0.5522, 0.1256], ["W", 0.4451, 0.3844, 0.0605], ["Se", 0.1129, 0.0514, 0.9942], ["Se", 0.1121, 0.0501, 0.126], ["W", 0.6123, 0.717, 0.0607], ["Se", 0.2786, 0.3837, 0.9944], ["Se", 0.2787, 0.3845, 0.1264], ["W", 0.7791, 0.0495, 0.06], ["Se", 0.4457, 0.7165, 0.9945], ["Se", 0.4442, 0.7167, 0.1255], ["W", 0.6128, 0.218, 0.06], ["Se", 0.2792, 0.8848, 0.9938], ["Se", 0.2803, 0.885, 0.1252], ["W", 0.7776, 0.5491, 0.0597], ["Se", 0.4456, 0.2184, 0.9945], ["Se", 0.4458, 0.2174, 0.1257], ["W", 0.945, 0.8855, 0.0595], ["Se", 0.6115, 0.5506, 0.9944], ["Se", 0.6125, 0.5499, 0.126], ["W", 0.9452, 0.3853, 0.0605], ["Se", 0.613, 0.0509, 0.9943], ["Se", 0.613, 0.0505, 0.1251], ["Al", 0.5665, 0.2045, 0.6142], ["O", 0.3521, 0.0764, 0.3997], ["O", 0.5058, 0.282, 0.5692], ["O", 0.5902, 0.5923, 0.4778], ["O", 0.0438, 0.1644, 0.2916], ["Al", 0.987, 0.2881, 0.3004], ["Al", 0.9223, 0.3136, 0.618], ["O", 0.454, 0.9035, 0.3471], ["Al", 0.6557, 0.7739, 0.4866], ["O", 0.9674, 0.1885, 0.6414], ["O", 0.5384, 0.0542, 0.5837], ["Al", 0.0689, 0.8278, 0.8043], ["Al", 0.0526, 0.3321, 0.7963], ["Al", 0.4084, 0.505, 0.648], ["Al", 0.119, 0.5697, 0.5755], ["O", 0.6182, 0.513, 0.3112], ["Al", 0.614, 0.9535, 0.5797], ["O", 0.8737, 0.279, 0.7896], ["N", 0.0746, 0.8227, 0.7246], ["Al", 0.1902, 0.3353, 0.5685], ["Al", 0.4644, 0.0096, 0.4099], ["N", 0.3455, 0.6197, 0.6206], ["O", 0.2023, 0.7595, 0.6011], ["O", 0.0774, 0.7029, 0.327], ["Al", 0.7499, 0.999, 0.4101], ["Al", 0.2338, 0.8187, 0.7338], ["Al", 0.6417, 0.4628, 0.5817], ["Al", 0.0594, 0.4949, 0.7066], ["Al", 0.7856, 0.7038, 0.8191], ["Al", 0.4536, 0.4368, 0.2776], ["O", 0.437, 0.1646, 0.6665], ["Al", 0.7072, 0.5348, 0.4513], ["O", 0.8804, 0.0032, 0.3772], ["O", 0.5206, 0.7055, 0.3325], ["Al", 0.2539, 0.4528, 0.3742], ["O", 0.2458, 0.6425, 0.5165], ["N", 0.6604, 0.0948, 0.3951], ["O", 0.9785, 0.5602, 0.5404], ["O", 0.0747, 0.9565, 0.3233], ["O", 0.5151, 0.5977, 0.2462], ["N", 0.0975, 0.2043, 0.8093], ["N", 0.8671, 0.8814, 0.8009], ["O", 0.6315, 0.9316, 0.6472], ["O", 0.0996, 0.3694, 0.7226], ["O", 0.7787, 0.4011, 0.8579], ["Al", 0.9305, 0.9845, 0.316], ["Al", 0.9778, 0.86, 0.4698], ["Al", 0.5597, 0.9293, 0.709], ["N", 0.7629, 0.5899, 0.6998], ["N", 0.2411, 0.8238, 0.8059], ["N", 0.3669, 0.2579, 0.2647], ["Al", 0.3849, 0.6441, 0.5509], ["Al", 0.4977, 0.1749, 0.7333], ["Al", 0.2379, 0.6596, 0.8164], ["Al", 0.7641, 0.419, 0.6912], ["O", 0.5952, 0.09, 0.7376], ["O", 0.8044, 0.0891, 0.4739], ["O", 0.519, 0.0741, 0.2455], ["Al", 0.2032, 0.1267, 0.5035], ["Al", 0.4216, 0.9066, 0.2797], ["O", 0.3823, 0.6586, 0.806], ["O", 0.6161, 0.8297, 0.427], ["O", 0.8594, 0.6815, 0.4742], ["O", 0.5885, 0.2533, 0.3207], ["Al", 0.4381, 0.6859, 0.2699], ["O", 0.0863, 0.1657, 0.5362], ["O", 0.0877, 0.7458, 0.236], ["O", 0.8, 0.833, 0.2885], ["Al", 0.842, 0.4015, 0.5239], ["O", 0.6173, 0.3478, 0.7369], ["Al", 0.166, 0.0153, 0.3906], ["O", 0.57, 0.5547, 0.617], ["O", 0.3006, 0.7155, 0.2711], ["Al", 0.7804, 0.1853, 0.7374], ["Al", 0.5038, 0.6479, 0.7726], ["O", 0.1974, 0.6573, 0.7095], ["O", 0.2986, 0.4214, 0.3106], ["O", 0.377, 0.8426, 0.4386], ["N", 0.0864, 0.5025, 0.8183], ["O", 0.8133, 0.1777, 0.2952], ["Al", 0.8221, 0.014, 0.6478], ["O", 0.7173, 0.4533, 0.515], ["O", 0.5785, 0.3847, 0.4109], ["N", 0.1528, 0.1205, 0.7078], ["O", 0.8227, 0.3796, 0.3588], ["Al", 0.1973, 0.1365, 0.7797], ["O", 0.8534, 0.3438, 0.4606], ["O", 0.3053, 0.617, 0.3993], ["O", 0.359, 0.4212, 0.4139], ["N", 0.9177, 0.6568, 0.8109], ["O", 0.2846, 0.0399, 0.5342], ["Al", 0.4185, 0.443, 0.4783], ["Al", 0.8998, 0.057, 0.5209], ["O", 0.0436, 0.8347, 0.534], ["Al", 0.919, 0.6595, 0.7367], ["N", 0.3679, 0.2617, 0.4814], ["O", 0.6885, 0.3789, 0.6291], ["Al", 0.6531, 0.6843, 0.3003], ["Al", 0.1192, 0.6224, 0.2734], ["O", 0.066, 0.3695, 0.3693], ["Al", 0.9565, 0.4158, 0.4034], ["N", 0.8537, 0.8731, 0.671], ["Al", 0.7849, 0.8933, 0.7425], ["Al", 0.6836, 0.4261, 0.3527], ["O", 0.5461, 0.1291, 0.4761], ["N", 0.0443, 0.4446, 0.2627], ["O", 0.8039, 0.0501, 0.7197], ["Al", 0.9876, 0.6752, 0.3879], ["O", 0.9182, 0.5007, 0.7341], ["N", 0.1434, 0.9963, 0.8318], ["Al", 0.2206, 0.2326, 0.303], ["N", 0.6161, 0.595, 0.8005], ["Al", 0.4632, 0.7751, 0.3859], ["O", 0.5995, 0.8138, 0.7415], ["Al", 0.0451, 0.9399, 0.6843], ["Al", 0.4486, 0.1747, 0.5147], ["O", 0.065, 0.8373, 0.413], ["O", 0.3868, 0.8782, 0.6932], ["Al", 0.1157, 0.2514, 0.6827], ["Al", 0.44, 0.1562, 0.2797], ["N", 0.2665, 0.3197, 0.6322], ["O", 0.0954, 0.0346, 0.4533], ["O", 0.1635, 0.9895, 0.6276], ["O", 0.3608, 0.1283, 0.7754], ["O", 0.7999, 0.6402, 0.5884], ["Al", 0.7137, 0.2059, 0.3378], ["Al", 0.9093, 0.6662, 0.538], ["N", 0.4514, 0.0671, 0.8756], ["Al", 0.3903, 0.2646, 0.4088], ["O", 0.8022, 0.2729, 0.5672], ["Al", 0.7128, 0.1747, 0.4597], ["Al", 0.1319, 0.8595, 0.2916], ["Al", 0.2787, 0.1612, 0.6528], ["Al", 0.997, 0.0331, 0.84], ["O", 0.926, 0.0332, 0.9006], ["Al", 0.2984, 0.7311, 0.6515], ["O", 0.3391, 0.4722, 0.5314], ["Al", 0.1861, 0.8991, 0.576], ["O", 0.0602, 0.5894, 0.4237], ["O", 0.0762, 0.3929, 0.5666], ["O", 0.4659, 0.5235, 0.7154], ["O", 0.807, 0.5822, 0.3869], ["O", 0.3059, 0.9727, 0.286], ["Al", 0.3115, 0.0052, 0.8312], ["Al", 0.7497, 0.6882, 0.6463], ["Al", 0.9158, 0.4794, 0.8154], ["O", 0.7938, 0.0139, 0.5758], ["O", 0.8384, 0.8873, 0.4941], ["O", 0.5356, 0.8567, 0.2465], ["O", 0.8062, 0.281, 0.6793], ["Al", 0.6073, 0.5023, 0.742], ["O", 0.2359, 0.1906, 0.3685], ["O", 0.5513, 0.7931, 0.5374], ["O", 0.0213, 0.4911, 0.6388], ["Al", 0.2367, 0.6797, 0.449], ["H", 0.0977, 0.7647, 0.1988], ["H", 0.9951, 0.419, 0.2275], ["H", 0.6128, 0.115, 0.2355], ["H", 0.6328, 0.9082, 0.2499], ["H", 0.4956, 0.0144, 0.8876], ["H", 0.9592, 0.1248, 0.9117], ["H", 0.5132, 0.1663, 0.8835], ["H", 0.7469, 0.3063, 0.8618]]}, "definitions": "The barrier for holes is the channel's valence edge less the insulator's, and that for electrons is the insulator's conduction edge less the channel's. By our own rule, the glass's valence edge passes over one filled level for every 20 anions, which in oxides usually puts it 0.2 to 0.7 eV under the highest, and with nitrogen can put it further. Its conduction edge passes over up to as many empty levels that are spread over fewer than ten atoms.", "run_times": ["r²SCAN and HSE06 on the channel in our DFT code, 2 runs (3 to 12 atoms): 24 to 45 s each on 16 vCPUs (AMD EPYC, Intel Xeon).", "melt, quench and vibrations of the glass with PET-MAD, 6 runs (130 atoms): 1,934 to 3,005 s each on 4 vCPUs (AMD EPYC).", "r²SCAN relaxation of the glass in our DFT code, 6 runs (130 atoms): 76 to 394 s each on 16 vCPUs (AMD EPYC, Intel Xeon).", "levels of the glass in our DFT code, once with HSE06 and twice with dielectric-dependent PBE0, 6 runs (130 atoms): 138 to 437 s each on 16 vCPUs (AMD EPYC, Intel Xeon).", "melt and quench of the film with PET-MAD, 16 runs (163 atoms): 1,079 to 4,240 s each on 4 vCPUs (AMD EPYC, Intel Xeon).", "relaxation of the sheet on the film with PET-MAD and D3, 16 runs (199 atoms): 601 to 981 s each on 4 vCPUs (AMD EPYC).", "r²SCAN+rVV10 relaxation of the stack in our DFT code, 16 runs (199 atoms): 67 to 233 s each on 16 vCPUs (AMD EPYC, Intel Xeon)."]}